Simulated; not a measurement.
{"formula": "AgRhF5", "space_group": "C2/c", "property": "dielectric response", "method": {"name": "PBEsol+U (U = 5 eV on Ag and 3.5 eV on Rh) perturbation theory, at 0 K, in its magnetic order", "program": "dft", "known_error": "In our tests of PBEsol on magnetic insulators, nearly all with a U, the electronic permittivity was typically 17% above the measured one (17 crystals, whose mean errors ran from 5 to 40%), and the static one typically 15% off, mostly too high, and at worst by about 43% (19, many measured at room temperature), but no tested crystal had a moment on a 4d or 5d metal."}, "notes": ["HSE06, or a U, can also open a gap in a crystal that is really a metal, and an insulator's response then doesn't apply to it.", "The indices and the reflectance, at normal incidence, hold well below the gap and above the vibrations, and the polarisability is by Clausius and Mossotti's relation. A single permittivity is a mean over directions, and the single index and the reflectance follow from the mean electronic permittivity. The principal indices are listed lowest first, and the birefringence is their spread.", "Tensors have x along a and y in the plane of a and b, and a Born tensor is that of the atom at its site's listed position, with a row for each direction of the field. An element's sites are numbered in the structure's order.", "The listed frequencies are harmonic, at Γ and transverse, with each degenerate set given once. Stability away from Γ wasn't calculated.", "The remaining notes are on the crystal's structure and ground state.", "Without a U, r²SCAN can turn an insulating oxide or halide with moments into a metal.", "r²SCAN can give a metal moments that are too large, or that the real one lacks, and can choose the wrong order."], "caution": "Some of these results are doubtful; see the notes after them.", "structure": {"cell": {"a": 7.669, "b": 7.733, "c": 7.383, "beta": 116.87}, "sites": [["Ag", "4a", 0, 0, 0], ["Rh", "4b", 0, 0.5, 0], ["F", "4e", 0, 0.4062, 0.25], ["F", "8f", 0.061, 0.2696, 0.9554], ["F", "8f", 0.2237, 0.049, 0.3565]], "relaxed_in": "r²SCAN", "starting_structure": "a guess, made by putting other elements into another crystal's structure, and relaxing or resizing it with learned potentials"}, "values": {"static_permittivity": 6.8, "electronic_permittivity": 3.54, "ionic_permittivity": 3.26, "refractive_index": 1.88, "principal_refractive_indices": [1.838, 1.878, 1.927], "birefringence": 0.089, "reflectance_below_the_gap": 0.094, "electronic_polarisability_Å3_per_formula_unit": 11.3, "static_permittivity_tensor": [[7.53, 0, 1.25], [0, 6.22, 0], [1.25, 0, 6.66]], "electronic_permittivity_tensor": [[3.53, 0, 0.01], [0, 3.71, 0], [0.01, 0, 3.38]], "born_charges_e": [{"site": "Ag", "mean": 1.52, "tensor": [[1.56, -0.05, 0.13], [0.18, 1.6, -0.02], [0.14, 0.07, 1.39]]}, {"site": "Rh", "mean": 3.54, "tensor": [[3.82, 0.23, 0.32], [-0.47, 3.48, 0.55], [0.34, -0.36, 3.32]]}, {"site": "F1", "mean": -0.96, "tensor": [[-0.68, 0, 0.88], [0, -0.19, 0], [0.86, 0, -2.02]]}, {"site": "F2", "mean": -0.97, "tensor": [[-0.56, 0.32, 0], [0.32, -1.95, -0.28], [0, -0.13, -0.41]]}, {"site": "F3", "mean": -1.07, "tensor": [[-1.79, 0.12, -0.66], [0.08, -0.49, 0.11], [-0.67, 0.13, -0.94]]}], "infrared_active_frequencies_cm-1": [51, 51, 70, 79, 90, 103, 123, 126, 189, 191, 225, 232, 234, 246, 253, 264, 299, 328, 453, 539, 557, 569, 602, 619], "permittivity_that_each_adds": [0.27, 0.04, 0.02, 0.61, 0.86, 0.37, 0.11, 0.0, 0.0, 0.03, 0.05, 0.0, 0.02, 0.01, 0.01, 0.01, 0.05, 0.01, 0.0, 0.22, 0.32, 0.0, 0.02, 0.22], "other_optical_frequencies_cm-1": [63, 79, 100, 149, 170, 180, 230, 238, 245, 321, 521, 523, 578, 593, 594], "highest_polar_longitudinal_frequency_cm-1": 672}, "ground_state": {"method": "r²SCAN", "program": "dft", "energy_above_hull_meV_per_atom": 7, "magnetic_order": "ferromagnetic", "kind_of_order_is_decided_in_this_method": false}, "notes_on_the_results": {"notes": ["For one entry of the Born tensor of the site Rh, PBEsol+U, on its own structure, gives 3.48 e and HSE06 gives 6.92 e. So large a difference is rare in our runs, and either calculation's Born charges may be far off, as may any figure that rests on them.", "In r²SCAN the gap is under 0.3 eV, so the crystal was relaxed again in PBEsol+U, with a U of 5 eV on Ag and 3.5 eV on Rh. These results are for that crystal, and the structure that is given is the one from which it began. The new cell is 5.6% larger, and its gap on the k-mesh is 0.83 eV.", "The least direct gap is only 0.91 eV in PBEsol+U, whose gaps are usually too narrow, so the electronic permittivity and the figures that grow with it may be too large. In our tests r²SCAN's ε∞ was 7% above measurement in GaAs, but 29% in Cu₂O, whose band edge has d states.", "Of the 3.26 that the ions add to the mean permittivity, 0.86 comes from the vibration at 90 cm⁻¹ (kinetic energy 56% Ag, 23% F and 21% Rh), 0.61 from that at 79 cm⁻¹ (64% Ag, 18% Rh and 18% F) and 0.37 from that at 103 cm⁻¹ (59% Ag, 25% F and 16% Rh). The lowest vibration that adds 0.1 or more is at 51 cm⁻¹ (71% Ag, 15% F and 15% Rh), and adds 0.27. The polar vibrations' mean frequency, weighted by what each adds and taken over inverse squares, is 93 cm⁻¹.", "The lowest optical vibration's kinetic energy is 71% Ag, 15% F and 15% Rh, and the highest one's 70% F and 30% Rh.", "The crystal has no gap in r²SCAN, and a separate run found one of 0.42 eV in HSE06.", "With so narrow a gap the electronic permittivity can be far off.", "The structure's symmetry forbids piezoelectricity.", "The remaining notes are on the crystal's structure and ground state.", "The magnetic order is undecided, since the lowest states are too close to rank with confidence.", "The ground state leaves out spin–orbit coupling, which is strong on Rh, and can change or remove the moments, and with them the order and any gap."]}, "run_times": {"this_property": ["PBEsol+U single point, 7 runs (14 atoms, spin-polarised): from 12 s (30 k-points, light settings) to 51 s (45 k-points) on 4 vCPUs (Intel Xeon), summing to 3.0 min.", "PBEsol+U single point, 2 runs (14 atoms, spin-polarised): 20 s (240 k-points) and 22 s (175 k-points) on 16 vCPUs.", "PBEsol+U search for the lowest filling of the orbitals, 2 runs (14 atoms, 18 k-points, spin-polarised, light settings): 14 s to 2.0 min each on 4 vCPUs (Intel Xeon).", "PBEsol+U relaxation (14 atoms, 96 k-points, spin-polarised, 8 steps): 25 s on 16 vCPUs (Intel Xeon).", "PBEsol+U single point with band energies, 2 runs (14 atoms, 175 k-points, spin-polarised): 9 s (bands at 27 k-points) and 35 s (bands at 192 k-points) on 16 vCPUs.", "PBEsol+U DFPT Γ-point phonons, permittivity and Born charges with their ground state (14 atoms, 128 k-points, further k-points of its own for the field's response, spin-polarised): 3.6 min on 16 vCPUs (Intel Xeon).", "Together these used 1.8 vCPU-hours."]}}